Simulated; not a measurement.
{"formula": "GdPtGe2", "space_group": "Immm", "property": "relaxed structure and formation energy", "method": {"name": "r²SCAN", "program": "dft", "known_error": "On alloys and other crystals with few anions or none in our tests, it missed measured formation enthalpies by 0.05 eV per atom and volumes by 1.5% on average. Its competing phases and elements may have used any of our builds. Put on one zero, their energies agreed within 0.13 meV per atom in nine of ten, but about one magnetic run in fifty ended in another state."}, "notes": ["A learned potential took the relaxation's first steps, and DFT finished it. No distortion of lower symmetry was looked for, except any that an order of spins or orbitals brings, so the crystal may be unstable against one.", "The values with spin–orbit coupling rest on a further run, with no atom moved and the spins started along c. All the others leave it out.", "The hull is built from a list of measured and predicted phases of these elements, in the same method. Most of those were relaxed by a learned potential and then loosely by DFT, which in a few left the potential's cell as it was.", "In our tests the cohesive energies of 22 transition metals missed by 0.4 eV per atom on average, and a compound carries its elements' errors in proportion.", "The states at the Fermi level are averaged over about 0.1 eV.", "A label such as Gd1 counts that element's sites, in the structure's order.", "The formation energy is relative to ferromagnetic hcp Gd, fcc Pt and diamond Ge.", "Our list of phases has no other structure of this formula, so none was compared.", "r²SCAN can choose the wrong magnetic order in a metal."], "caution": "Some of these results are doubtful; see the notes after them.", "structure": {"cell": {"a": 4.356, "b": 8.728, "c": 16.454}, "sites": [["Gd", "4g", 0, 0.2392, 0], ["Gd", "4i", 0, 0, 0.2016], ["Pt", "8l", 0, 0.247, 0.3514], ["Ge", "4i", 0, 0, 0.4271], ["Ge", "4j", 0.5, 0, 0.074], ["Ge", "8l", 0, 0.3494, 0.2006]], "relaxed_in": "r²SCAN", "before_relaxation": {"source": "a calculated one from the Open Quantum Materials Database", "space_group": "Immm", "cell": {"a": 4.374, "b": 8.784, "c": 16.45}, "sites": [["Gd", "4g", 0, 0.2405, 0], ["Gd", "4i", 0, 0, 0.2023], ["Pt", "8l", 0, 0.2491, 0.3515], ["Ge", "4i", 0, 0, 0.4259], ["Ge", "4j", 0.5, 0, 0.0742], ["Ge", "8l", 0, 0.3501, 0.1988]]}}, "values": {"formation_energy_eV_per_atom": -0.923, "energy_above_hull_meV_per_atom": 0, "cohesive_energy_eV_per_atom": 5.29, "band_gap_eV": 0.0, "states_at_fermi_level_per_eV_per_atom": 0.27, "unenhanced_sommerfeld_coefficient_mJ_per_K2_per_mol_of_atoms": 0.64, "density_g_per_cm3": 10.57, "volume_Å3_per_atom": 19.55, "magnetic_order": "antiferromagnetic", "kind_of_order_is_decided_in_this_method": false, "net_moment_μB_per_formula_unit": 0.0, "formation_energy_with_spin_orbit_eV_per_atom": -0.918, "band_gap_with_spin_orbit_eV": 0.0, "states_at_fermi_level_with_spin_orbit_per_eV_per_atom": 0.26, "dimensions_of_bonding": 3, "is_polar": false, "nearest_neighbours_Å": {"Ge–Ge": 2.4, "Pt–Ge": 2.49, "Gd–Ge": 3.01}, "neighbours": {"Gd1": "10 Ge (4 at 3.25, 4 at 3.37 and 2 at 3.44 Å) and 4 Pt at 3.28 Å", "Gd2": "8 Ge (4 at 3.01, 2 at 3.03 and 2 at 3.05 Å) and 6 Pt (4 at 3.22 and 2 at 3.27 Å)", "Pt": "5 Ge (3 at 2.49, 1 at 2.53 and 1 at 2.64 Å) and 5 Gd (2 at 3.22, 1 at 3.27 and 2 at 3.28 Å)", "Ge1": "1 Ge at 2.40 Å, 2 Pt at 2.49 Å and 4 Gd at 3.37 Å [4 more Ge at 3.30 Å]", "Ge2": "1 Ge at 2.44 Å, 2 Pt at 2.53 Å and 6 Gd (2 at 3.03 and 4 at 3.25 Å)", "Ge3": "3 Pt (2 at 2.49 and 1 at 2.64 Å), 1 Ge at 2.63 Å and 4 Gd (2 at 3.01, 1 at 3.05 and 1 at 3.44 Å) [4 more Ge at 3.22 to 3.30 Å]"}, "shortest_distances_of_other_pairs_Å": {"Gd–Gd": 3.92, "Pt–Pt": 3.98}, "lowest_mixture_of_other_formulas": [{"formula": "Gd3Pt4Ge6", "space_group": "P2_1/m", "share_of_atoms": 0.464, "formation_energy_eV_per_atom": -0.935, "structure_is_by_analogy": true}, {"formula": "Gd2PtGe6", "space_group": "C2/m", "share_of_atoms": 0.321, "formation_energy_eV_per_atom": -0.645, "structure_is_by_analogy": true}, {"formula": "GdPtGe", "space_group": "Pmmn", "share_of_atoms": 0.214, "formation_energy_eV_per_atom": -1.183, "structure_is_by_analogy": true}], "energy_above_that_mixture_meV_per_atom": -28}, "notes_on_the_results": {"notes": ["The relaxed crystal is itself among the listed phases, one built by analogy with a form of TbPtGe₂.", "The magnetic order is undecided, since the lowest states are too close to rank with confidence.", "Its electrons could fill whole bands, but these overlap the next by at least 1.48 eV."]}, "run_times": {"relaxation_and_ground_state": ["r²SCAN single point (16 atoms, 40 k-points, spin-polarised): 31 s on 4 vCPUs (AMD EPYC).", "r²SCAN relaxation, 5 runs (spin-polarised): from 32 s (16 atoms, 135 k-points, 6 steps) to 2.9 min (32 atoms, 144 k-points, 5 steps) on 16 vCPUs (AMD EPYC), summing to 6.3 min.", "r²SCAN single point, 25 runs (spin-polarised): from 14 s (16 atoms, 135 k-points, light settings) to 78 s (32 atoms, 96 k-points, light settings) on 16 vCPUs (AMD EPYC), summing to 17 min.", "r²SCAN single point with band energies (32 atoms, 144 k-points, bands at 132 k-points, spin-polarised): 3.5 min on 16 vCPUs (AMD EPYC).", "r²SCAN single point with density of states (32 atoms, 32 k-points, 256-point k-mesh for the density of states, spin-polarised): 77 s on 16 vCPUs (AMD EPYC).", "r²SCAN+SOC single point with density of states (32 atoms, 32 k-points, 256-point k-mesh for the density of states): 5.0 min on 16 vCPUs (AMD EPYC).", "Together these used 8.9 vCPU-hours."]}}